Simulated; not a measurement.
{"formula": "Zn3P2S8", "space_group": "P-4n2", "property": "relaxed structure and ground state", "method": {"name": "r²SCAN", "program": "dft", "in_general": "The crystal is relaxed with density functional theory in a plane-wave PAW code, using r²SCAN, a meta-GGA functional, with spin. DFT starts from a learned potential's guess (PET-MAD or PET-OMat) where that lies near the starting structure, and from the starting structure too where the guess goes far. A few collinear magnetic orders are tried wherever a moment survives, and the relaxation keeps the starting symmetry unless such an order lowers it. All this is at 0 K, for perfectly ordered crystals, without zero-point energy, spin–orbit coupling, a Hubbard U or long-range dispersion forces."}, "structure": {"cell": {"a": 7.833, "c": 9.096}, "sites": [["Zn", "2a", 0, 0, 0], ["Zn", "4h", 0, 0.5, 0.0154], ["P", "4f", 0.2423, 0.2577, 0.25], ["S", "8i", 0.0235, 0.7485, 0.8622], ["S", "8i", 0.0312, 0.237, 0.3749]], "relaxed_in": "r²SCAN", "starting_structure": "a measured one from the Crystallography Open Database", "before_relaxation": {"space_group": "P-4n2", "cell": {"a": 7.823, "c": 9.053}, "sites": [["Zn", "2a", 0, 0, 0], ["Zn", "4h", 0, 0.5, 0.0191], ["P", "4f", 0.2446, 0.2554, 0.25], ["S", "8i", 0.0216, 0.747, 0.8615], ["S", "8i", 0.0325, 0.234, 0.374]]}}, "values": {"volume_Å3_per_atom": 21.47, "density_g_per_cm3": 3.06, "formation_energy_eV_per_atom": -0.582, "cohesive_energy_eV_per_atom": 3.26, "band_gap_eV": 2.72, "least_direct_gap_eV": 2.72, "magnetic_order": "none"}, "measured": ["Measured at an unlisted temperature: a = 7.823 Å and c = 9.053 Å (Jörgens et al., Zeitschrift für anorganische und allgemeine Chemie 628, 1765, 2002; COD 1531661). The relaxed volume is 0.7% larger. In the measured cell, the relaxed fractional coordinates put every atom within 0.04 Å of its measured place."], "notes_on_the_results": {"notes": ["Relaxed Zn₃P₂S₈: space group P-4n2, 26 atoms in the primitive cell, 21.47 Å³ per atom, 3.06 g/cm³", "Neighbours: Zn1 has 4 S at 2.34 Å [ZnS₄ tetrahedron, angles 107 to 115°]. Zn2 has 4 S (2 at 2.30 and 2 at 2.40 Å) [ZnS₄ tetrahedron, angles 104 to 129°]. P has 4 S (2 at 2.01 and 2 at 2.10 Å). S1 has 1 P at 2.10 Å and 2 Zn at 2.34 and 2.40 Å. S2 has 1 P at 2.01 Å and 1 Zn at 2.30 Å (P–S–Zn 105°). The shortest Zn–Zn distance is 3.92 Å.", "Formation energy: −0.582 eV per atom, from hcp Zn (space group P6_3/mmc), black P (space group Cmce; measured enthalpies usually start from red P or else from white P, which lies higher) and orthorhombic S₈ (space group Fddd).", "Magnetism: no moments survive from a start with parallel spins.", "Band gap (r²SCAN): 2.72 eV, direct, at Γ."]}, "run_times": {"this_calculation": ["The learned potential PET-MAD, first guess at the structure, which DFT may not use (26 atoms): 10 s on 4 vCPUs (AMD EPYC).", "r²SCAN single point, 2 runs (26 atoms): 27 s (64 k-points) and 33 s (3×3×3 k-mesh, spin-polarised) on 4 vCPUs (AMD EPYC).", "r²SCAN relaxation (26 atoms, 3×3×3 k-mesh, 5 steps): 11 s on 16 vCPUs (AMD EPYC).", "r²SCAN single point with band energies (26 atoms, 3×3×3 k-mesh, bands at 29 k-points): 17 s on 16 vCPUs (AMD EPYC).", "r²SCAN single point with band energies (26 atoms, 3×3×3 k-mesh, bands at 3 k-points): 18 s on 4 vCPUs (AMD EPYC).", "Together these used 13 vCPU-minutes."]}}